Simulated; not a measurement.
{"film": "amorphous In–Zn oxide (In:Zn = 1:3)", "defect": "an oxygen vacancy", "method": "Plane-wave PAW DFT in VASP 6.6.1, with the potentials In_d, Ga_d_GW, Zn, O and H, at 450 eV, in a periodic amorphous cell of about 72 metal atoms, made self-consistent at the one k-point (¼, ¼, ¼). Each run begins with a rough one in PBEsol, which in a charged cell gives a BRMIX warning, as it starts from neutral atoms. Every run is a single point at a structure that r²SCAN relaxed in our DFT code, in a cell that a learned potential had quenched. A defect's structure is a minimum from a search about one site. It needn't be the lowest there, nor its charge the stable one. The cell has one defect for about 100 O, and a uniform background cancels any charge. Its O are matched to the perfect film's by the least movement, which also names any vacant site, and a distance from the defect is from the nearest of that site and its H. The O K edge is the absorption of X-rays by one O's 1s electron, in the dipole approximation, as the mean of three polarisations. The cell is made self-consistent, without spin, with a whole 1s electron or half of one taken from that O and from the cell, in the meta-GGA r²SCAN or LAK. With that density held, the empty levels are found at four special k-points. A line's energy is its level, plus the cost in total energy of the whole hole in the same functional, plus one constant for each method, which puts crystalline ZnO's highest peak at 537.6 eV, the median of seven published spectra, which span 1.1 eV. Lines are Gaussians, 1 eV wide at half height, and there are no vibrations or excitations of a second electron. Everything is for 528 to 548 eV. The edge is where the cross-section first reaches 0.25 Mb, the mean energy is weighted by it, and a peak is a maximum that stands out by 3% of the highest. An initial-state shift is the depth of r²SCAN's 1s level with no hole, less the mean in the perfect cell. For that, the levels of the half of the atoms that lie furthest from the defect are aligned with the perfect cell's. The O is the hydroxyl's, or at a vacancy the one within 4 Å whose level the vacancy changes most, up or down. It's compared with the O at the same site of the perfect film. A film's spectrum would be the mean over all its O. The initial-state shifts aren't corrected for the charged defect's periodic images or background. In, Ga and Zn count as bonded to O within 2.65, 2.35 and 2.5 Å, and to H within 2.45, 2.2 and 2.25, and H to O within 1.3.", "film's_making": "The film is modelled by 7 cubic, periodic and stoichiometric cells of 153 atoms, with no surface and no hydrogen of their own. A learned potential cooled each from a melt, at 30 K/ps from 1,900 to 700 K, at no pressure. Most compositions were cooled more slowly, but those like this one then tend to crystallise. 3 more of this film's cells were dropped for beginning to crystallise. r²SCAN relaxed the cells to zero pressure, though a cube keeps a shear stress of about 1 GPa, and aged them: it put a vacancy (neutral, and +2) or a proton at each O, or a hydride beside each metal atom, relaxed, undid that and relaxed again, and kept any form that was over 0.04 eV lower with no O–O or metal–metal bond. A wider search can still find lower ones. A sputtered or ALD film isn't made so, and its structure may differ.", "known_errors": "At three sites in r²SCAN with a whole hole, a 3×3×3 mesh in place of the four k-points changed the cross-section by 1% on average, and moved the edge and peaks by at most 0.1 eV, though a faint peak can come or go. No larger cell was tried, and no second code has repeated a spectrum.", "lab_check": "Six measured peaks of crystalline β-Ga₂O₃, In₂O₃ and Mg(OH)₂ were compared with our nearest ones. On the scale that we had fixed beforehand, from the highest peaks of ZnO and MgO, r²SCAN's with a whole hole were 1.0 eV off on average, or 30% of the peaks' spacing, which misses our bar of 15%. That matched different peaks of MgO, so after seeing the spectra we set the scale here on ZnO alone. On it the miss is 0.5 eV (15%) with a whole hole in either functional, which is no fresh test. Half a hole does as well on the oxides, but gives no separate first peak in the hydroxide. The heights weren't checked, and we found no measured spectrum of a film like these or of a defect.", "series": "O K edges: oxygen vacancies in amorphous In–Zn oxide (In:Zn = 1:3)", "cell": {"name": "cell 1, site 129", "atoms_with_no_defect": "In18 Zn54 O81", "side_Å": 12.35, "film's_density_g/cm³": 6.03}, "charge": "+2", "metals_about_the_vacant_site_in_the_perfect_film": "In3Zn", "atoms_within_4_Å_of_the_defect_or_described_below,_by_their_numbers_in_this_cell,_xyz_in_Å": "the vacant site: 0.00 0.00 0.00; O 140: 1.02 1.42 -0.28; In 17: 0.25 -0.43 -1.97; In 6: 2.03 -0.15 0.75; O 132: -1.62 0.21 -1.51; In 8: -1.45 2.06 -0.59; O 119: 2.02 -1.18 -1.17; O 136: -1.07 1.89 1.48; O 143: -1.08 -2.49 0.02; Zn 71: -2.52 -1.16 -0.46; Zn 24: -1.60 0.23 2.43; Zn 18: 0.83 2.44 1.45; O 74: 1.98 1.19 2.44; O 111: -3.07 -0.47 1.30; O 120: 2.14 -2.12 1.60; O 78: -0.12 -0.66 3.37; O 80: -0.20 2.76 -2.22; In 1: 0.76 -3.50 0.80; Zn 54: 1.47 3.14 -1.26; O 106: -0.81 -2.04 -3.04; O 142: 1.14 0.43 -3.60; Zn 29: -0.81 -3.41 -1.68", "about_this_form": ["The film doesn't go back once this defect is undone, so its changes include a lasting rearrangement."], "O": "atom 140", "is": "the most changed O within 4 Å", "neighbours_(and_how_many_O_each_metal_has)": "Zn at 2.02 Å (4 O), Zn at 2.04 Å (4 O), In at 2.13 Å (5 O), In at 2.57 Å (6 O), In at 2.62 Å (5 O)", "from_the_defect_Å": 1.77, "in_the_perfect_film": "Zn at 1.97 Å (5 O), Zn at 1.98 Å (4 O), Zn at 2.02 Å (5 O), In at 2.21 Å (6 O)", "moved_from_there_Å": 1.45, "initial-state_shift_in_r²SCAN_eV": 0.13, "of_which_the_change_from_the_perfect_film_eV": 0.48, "absorption_in_the_perfect_film": {"cross-section_in_Mb_at_every_0.5_eV_from_528_eV": {"r²SCAN, whole hole": "0.00 0.00 0.00 0.00 0.01 0.02 0.07 0.16 0.29 0.47 0.72 0.92 0.93 0.79 0.71 0.77 0.84 0.80 0.82 0.81 0.72 0.66 0.61 0.59 0.64 0.64 0.60 0.57 0.52 0.45 0.39 0.36 0.39 0.39 0.34 0.30 0.29 0.29 0.29 0.32 0.33", "r²SCAN, half a hole": "0.00 0.00 0.00 0.01 0.03 0.07 0.13 0.21 0.32 0.48 0.70 0.88 0.87 0.77 0.76 0.91 0.95 0.90 0.92 0.93 0.90 0.81 0.74 0.77 0.79 0.78 0.79 0.75 0.67 0.56 0.50 0.52 0.51 0.44 0.38 0.35 0.34 0.34 0.36 0.36 0.36", "LAK, whole hole": "0.00 0.00 0.00 0.00 0.01 0.03 0.08 0.17 0.32 0.52 0.76 0.93 0.88 0.73 0.67 0.75 0.81 0.75 0.79 0.78 0.70 0.65 0.59 0.56 0.61 0.62 0.59 0.55 0.50 0.44 0.38 0.35 0.38 0.38 0.33 0.29 0.28 0.28 0.29 0.32 0.32"}, "peaks_in_eV_(and_Mb)": {"r²SCAN, whole hole": "533.7 (0.96), 536.0 (0.84), 537.2 (0.83), 540.2 (0.65), 544.2 (0.40)", "r²SCAN, half a hole": "533.7 (0.90), 535.8 (0.96), 537.4 (0.93), 539.9 (0.79)", "LAK, whole hole": "533.6 (0.94), 535.9 (0.81), 537.2 (0.80), 540.3 (0.63), 544.2 (0.39)"}, "edge_eV": {"r²SCAN, whole hole": 531.87, "r²SCAN, half a hole": 531.72, "LAK, whole hole": 531.78}, "mean_energy_eV": {"r²SCAN, whole hole": 538.53, "r²SCAN, half a hole": 538.75, "LAK, whole hole": 538.47}}, "absorption_with_the_defect": {"cross-section_in_Mb_at_every_0.5_eV_from_528_eV": {"r²SCAN, whole hole": "0.00 0.00 0.00 0.00 0.01 0.06 0.20 0.46 0.81 1.07 1.00 0.78 0.62 0.54 0.52 0.52 0.52 0.56 0.70 0.76 0.71 0.69 0.64 0.59 0.54 0.47 0.44 0.42 0.42 0.43 0.40 0.41 0.42 0.41 0.41 0.40 0.39 0.41 0.43 0.42 0.37", "r²SCAN, half a hole": "0.00 0.00 0.00 0.01 0.04 0.13 0.28 0.48 0.83 1.14 1.12 0.95 0.76 0.66 0.64 0.58 0.55 0.68 0.84 0.86 0.84 0.80 0.79 0.76 0.67 0.59 0.54 0.52 0.51 0.47 0.48 0.51 0.50 0.48 0.47 0.45 0.46 0.49 0.50 0.45 0.41", "LAK, whole hole": "0.00 0.00 0.00 0.00 0.02 0.08 0.24 0.53 0.85 1.02 0.89 0.70 0.59 0.53 0.51 0.51 0.50 0.54 0.67 0.72 0.69 0.67 0.61 0.57 0.52 0.46 0.43 0.41 0.41 0.42 0.40 0.40 0.41 0.40 0.40 0.39 0.37 0.39 0.42 0.41 0.36"}, "peaks_in_eV_(and_Mb)": {"r²SCAN, whole hole": "532.6 (1.08), 537.4 (0.76), 547.1 (0.43)", "r²SCAN, half a hole": "532.7 (1.17), 537.3 (0.86), 543.7 (0.51), 546.8 (0.50)", "LAK, whole hole": "532.5 (1.02), 537.4 (0.72), 547.2 (0.42)"}, "edge_eV": {"r²SCAN, whole hole": 531.12, "r²SCAN, half a hole": 530.92, "LAK, whole hole": 531.02}, "mean_energy_eV": {"r²SCAN, whole hole": 538.42, "r²SCAN, half a hole": 538.44, "LAK, whole hole": 538.39}}, "change_from_the_perfect_film_eV": {"edge": {"r²SCAN, whole hole": -0.75, "r²SCAN, half a hole": -0.81, "LAK, whole hole": -0.76}, "mean energy": {"r²SCAN, whole hole": -0.1, "r²SCAN, half a hole": -0.31, "LAK, whole hole": -0.08}}, "run_times": ["r²SCAN ground state, with core levels and field gradients, in VASP, 2 runs (152 to 153 atoms): 464 to 592 s each on 16 vCPUs (AMD EPYC).", "r²SCAN single point with a core hole, and its absorption at that density, in VASP, 2 runs (152 to 153 atoms): 1,286 to 1,663 s each on 16 vCPUs (AMD EPYC, Intel Xeon).", "r²SCAN single point with half a core hole, and its absorption at that density, in VASP, 2 runs (152 to 153 atoms): 1,120 to 1,243 s each on 16 vCPUs (AMD EPYC).", "LAK single point with a core hole, and its absorption at that density, in VASP, 2 runs (152 to 153 atoms): 1,522 to 5,673 s each on 16 vCPUs (AMD EPYC).", "LAK ground state, with core levels and field gradients, in VASP, 2 runs (152 to 153 atoms): 387 to 513 s each on 16 vCPUs (Intel Xeon)."]}